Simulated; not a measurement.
{"formula": "AgGaTe2", "space_group": "I-42d", "property": "Seebeck coefficient against doping and temperature", "of": {"carriers": "electrons"}, "method": {"name": "Boltzmann equation at a constant relaxation time, on HSE06's bands with spin–orbit coupling, as our own script fitted them to its levels and r²SCAN's", "program": "The DFT code and BoltzTraP2 26.3.1", "known_error": "In our tests on 16 doped crystals with gaps under 1 eV in r²SCAN, it missed 66 measured coefficients by 20 μV/K in the median, and nine in ten by under 70."}, "notes": ["BoltzTraP2 interpolated the bands from 111 k-points that symmetry leaves distinct, and misses further points near the edges by about 2 meV.", "Each mass is that of one parabolic band with as many electrons and the same conductivity or Seebeck coefficient.", "The values without an axis are for grains of all orientations side by side.", "While one sign of carrier conducts, the coefficient depends on how the relaxation time changes with energy, and not on its length. The second set of values has scattering in proportion to the density of states, which in doped crystals missed measurements by more, nearly always falling short, and sometimes had the wrong sign.", "Doping only moves the Fermi level in the static crystal's bands, which is crude at 10²¹ per cm³. Phonon drag and polarons are left out, and whether the crystal can be so doped or so heated isn't calculated.", "The remaining notes are on the crystal's structure and ground state.", "r²SCAN+rVV10 puts Cu's and Ag's filled d levels too high, so such a compound's gap is typically 0.6 to 1.1 eV too narrow, and can close.", "With spin–orbit coupling a gap in r²SCAN+rVV10 is usually too narrow, so it needn't be nearer the real one than the gap without."], "caution": "Some of these results are doubtful; see the notes after them.", "structure": {"cell": {"a": 6.327, "c": 12.05}, "sites": [["Ag", "4a", 0, 0, 0], ["Ga", "4b", 0, 0, 0.5], ["Te", "8d", 0.2684, 0.25, 0.125]], "relaxed_in": "r²SCAN+rVV10", "starting_structure": "a measured one from the Crystallography Open Database"}, "values": {"net_doping_per_cm3": [1e+18, 1e+19, 1e+20, 1e+21], "seebeck_coefficient_microvolt_per_K": {"300 K": [-203, -67, -27, null], "600 K": [-294, -126, -66, null], "900 K": [-362, -186, -111, null]}, "seebeck_coefficient_with_scattering_by_density_of_states_microvolt_per_K": {"300 K": [-151, -30, 33, null], "600 K": [-231, -67, 33, null], "900 K": [-286, -106, 17, null]}, "seebeck_coefficient_by_axis_microvolt_per_K": {"a": {"300 K": [-203, -67, -29, null], "600 K": [-294, -127, -72, null], "900 K": [-364, -188, -120, null]}, "c": {"300 K": [-202, -66, -23, null], "600 K": [-292, -125, -55, null], "900 K": [-358, -181, -94, null]}}, "conductivity_over_relaxation_time_1e18_per_ohm_m_s": {"300 K": [0.26, 2.2, 11, null], "600 K": [0.23, 2.0, 10, null], "900 K": [0.19, 1.7, 9.3, null]}, "conductivity_over_relaxation_time_by_axis_1e18_per_ohm_m_s": {"a": {"300 K": [0.25, 2.1, 11, null], "600 K": [0.22, 1.9, 10, null], "900 K": [0.19, 1.7, 9.4, null]}, "c": {"300 K": [0.28, 2.3, 11, null], "600 K": [0.24, 2.1, 10, null], "900 K": [0.2, 1.8, 9.0, null]}}, "undoped_seebeck_coefficient_microvolt_per_K": {"600 K": -535, "900 K": -343}, "undoped_seebeck_coefficient_with_scattering_by_density_of_states_microvolt_per_K": {"600 K": -875, "900 K": -590}, "undoped_seebeck_coefficient_by_axis_microvolt_per_K": {"a": {"600 K": -553, "900 K": -345}, "c": {"600 K": -503, "900 K": -339}}, "undoped_conductivity_over_relaxation_time_1e18_per_ohm_m_s": {"600 K": 8.2e-05, "900 K": 0.0047}, "undoped_conductivity_over_relaxation_time_by_axis_1e18_per_ohm_m_s": {"a": {"600 K": 7.9e-05, "900 K": 0.0046}, "c": {"600 K": 8.8e-05, "900 K": 0.005}}, "undoped_carriers_of_each_sign_per_cm3": {"600 K": 280000000000000.0, "900 K": 1.9e+16}, "fermi_level_above_the_conduction_band_bottom_eV": {"300 K": [0.02, 0.15, 0.48, null], "600 K": [-0.04, 0.13, 0.44, null], "900 K": [-0.13, 0.08, 0.38, null]}, "conductivity_mass_in_electron_masses": {"300 K": [0.11, 0.13, 0.25, null], "600 K": [0.12, 0.14, 0.27, null], "900 K": [0.15, 0.17, 0.3, null]}, "seebeck_mass_in_electron_masses": {"300 K": [0.098, 0.11, 0.19, null], "600 K": [0.1, 0.11, 0.24, null], "900 K": [0.12, 0.13, 0.29, null]}, "highest_power_factor_over_relaxation_time_1e10_W_per_m_K2_s": {"300 K": 1.2, "600 K": 7.3, "900 K": 21}, "doping_at_that_power_factor_per_cm3": {"300 K": 3e+18, "600 K": 2e+20, "900 K": 2e+20}, "seebeck_coefficient_at_that_power_factor_microvolt_per_K": {"300 K": -133, "600 K": -74, "900 K": -117}, "with_a_coefficient_of_at_least_100_microvolt_per_K": {"highest_power_factor_over_relaxation_time_1e10_W_per_m_K2_s": {"600 K": 3.2}, "doping_at_that_power_factor_per_cm3": {"600 K": 8e+18}, "seebeck_coefficient_at_that_power_factor_microvolt_per_K": {"600 K": -138}}, "gap_of_these_bands_eV": 1.05}, "ground_state": {"method": "r²SCAN+rVV10", "program": "dft", "energy_above_hull_meV_per_atom": 0, "magnetic_order": "none"}, "notes_on_the_results": {"notes": ["The bands are r²SCAN's, corrected by a fit to HSE06's own levels at 35 k-points. Near the edges the fit misses a point that is left out of it by about 2 meV, on average.", "The bands have a gap of 1.05 eV, against a gap of 0.62 eV in r²SCAN with spin–orbit coupling.", "Within 0.3 eV of their bottom, the conduction bands have minima at Γ (one valley).", "The undoped values hang on the gap, and the coefficient above all on the assumption that electrons and holes have the same relaxation time. At 600 and 900 K they hold only for a perfect crystal, since a real one's defects can outnumber so few carriers. At 600 K the coefficient can be tens of μV/K off, since the sums count no state over 18 kT from the Fermi level. At 300 K the gap is too wide for the sums to give them.", "A null Seebeck coefficient at one doping is where the Fermi level would lie over 0.5 eV beyond the gap, which wasn't calculated.", "The highest power factor is sought among the dopings of 10¹⁷ to 10²¹ per cm³ that give the coefficient the carriers' own sign, and leave the Fermi level within 0.5 eV of the gap. At 600 and 900 K it is still rising at one of those limits. At 600 K its coefficient is under 100 μV/K in size, so the carriers' own conduction of heat would leave a poor thermoelectric.", "The remaining notes are on the crystal's structure and ground state.", "Learned potentials relaxed some other structures of this formula and put them higher, and DFT didn't calculate them, so one may still be lower."]}, "run_times": {"this_property": ["r²SCAN single point, 2 runs (8 atoms): 5 s (36 k-points) and 12 s (147 k-points) on 4 vCPUs (AMD EPYC).", "r²SCAN single point with band energies, 2 runs (8 atoms, 5×5×5 k-mesh): 9 s (bands at 3 k-points) and 23 s (bands at 61 k-points) on 4 vCPUs (AMD EPYC).", "r²SCAN+SOC single point with band energies, 4 runs (8 atoms, 75 k-points): from 20 s (bands at 20 k-points) to 36 s (bands at 59 k-points) on 16 vCPUs (AMD EPYC), summing to 1.7 min.", "r²SCAN+SOC single point with band energies (8 atoms, 75 k-points, bands at 5 k-points): 1.9 min on 4 vCPUs (AMD EPYC).", "Gaussian-process model of a hybrid's correction to the bands, 3 runs: 1 s each on 4 vCPUs (Intel Xeon), summing to 3 s.", "HSE06+SOC single point with band energies, 2 runs (8 atoms, 16 k-points, light settings): 4.5 min (bands at 12 k-points) and 19 min (bands at 18 k-points) on 16 vCPUs (AMD EPYC).", "BoltzTraP2, band interpolation and Boltzmann transport (8 atoms, 10 bands, 111 irreducible k-points): 6 s on 4 vCPUs (Intel Xeon).", "BoltzTraP2, band interpolation and search for valleys (8 atoms, 10 bands, 111 irreducible k-points): 7 s on 4 vCPUs (Intel Xeon).", "Together these used 6.9 vCPU-hours."]}}